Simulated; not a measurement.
{"material": "amorphous SiO₂/largely crystalline HfO₂ with an oxide layer of 50% Ca and 50% Na", "family": "dipole layers between amorphous silica and largely crystalline hafnia", "design": {"dopant": "Na", "codopant": "Ca", "share": 50}, "added_cations_1e14_per_cm2": {"Ca": 3.63, "Na": 3.63}, "method": "Learned potentials made this structure. NEP89 quenched the two films, and PET-MAD relaxed them, and then, with every mass set to 25 u, melted the middle of the stack at 5000 K, held it at 3200 K for 4.5 ps, cooled it to 1400 K in 9 ps and then to 100 K, and relaxed it. r²SCAN at 500 eV (PAW, Γ point, dipole correction) then relaxed it for up to 12 steps, towards 0.12 eV/Å. Atoms tagged 0 stayed where the potentials put them, and those tagged 2 moved as one body. The undoped stacks' and crystalline oxides' values were calculated beforehand in the DFT code, with the same PAW files. A threshold shift is the vacuum step of a blank, which is the same stack with a layer of HfO₂, less this stack's.", "check_against_measurements": "This method missed its check: for six elements, differences between mean shifts were 0.32 V off, where 0.25 was allowed and predicting no change gives 0.44. That supports a large change's direction, and not its size. The other quantities are unchecked. No measured shift was compared for Ca. No measured shift was compared for Na.", "limits": "There is no silicon channel, gate metal or fixed charge, and the layer was put at the interface by hand. The potentials have no explicit long-range electrostatics. PET-MAD's energies favour large dipoles more than r²SCAN's do, so it probably exaggerates differences between layers. The slab's free faces can set its gap. The melt's height is fixed by an assumed volume for each oxide, which the added thickness mostly repeats.", "note": "This is one small glass. Its step scatters from glass to glass by 0.6 to 1.2 V, depending on the layer, so only the mean of many is a prediction. A state's shares are as the DFT code divides it among the atoms, and another division would give other shares.", "zero_of_the_shifts": "The blank only adds HfO₂ to HfO₂, which should shift nothing, yet its vacuum step lies 0.26 ± 0.05 V from that of the stack with no layer, for an unknown cause. So the zero of these shifts is unsure by about that much, and those from the blank were mostly more negative than the measured ones.", "threshold_shift_of_all_cells_V": {"mean": -1.185, "standard_error": 0.087, "cells": 128, "mean_from_the_stack_with_no_layer": -0.92}, "r2SCAN": {"vacuum_step_hafnia_less_silica_eV": -0.096, "slab_gap_eV": 3.565, "highest_filled_state_shares": {"O": 0.94, "Si": 0.03, "Hf": 0.0, "Na": 0.02, "Ca": 0.01}, "lowest_empty_state_shares": {"O": 0.67, "Si": 0.2, "Hf": 0.01, "Na": 0.04, "Ca": 0.07}, "threshold_shift_V": -1.733, "largest_force_left_eV_per_angstrom": 0.099, "dopants": {"Ca": {"effective_coordination_number": 4.0, "oxygen_bond_angstrom": 2.295, "share_of_its_oxygens_on_Si": 0.57, "share_of_its_oxygens_on_Hf": 0.5}, "Na": {"effective_coordination_number": 4.17, "oxygen_bond_angstrom": 2.38, "share_of_its_oxygens_on_Si": 0.72, "share_of_its_oxygens_on_Hf": 0.33}}, "Si_O_Si_bridges": 41, "oxygens_on_one_Si": 14, "O_O_bonds": 0}, "structure_from_the_learned_potentials": {"cell_angstrom": [10.5, 10.5, 28.0], "elements": "O O Si O O Si O O O O Si Si O Si O O Si Si Si O Si O O O Si Si O O O O Si Si O O O O Si O O O O O Si O Si Si O Si O O O O Si O O O O O O O O Si O Si Si Si O O Si O O O O O Hf O O O O O O Hf Hf Hf Hf O Hf Hf O O O O O O O Hf O Hf O O O O O O Hf O Hf Hf O O Hf O Hf O O O O O Hf Hf Hf O O Hf O O O Hf O O O Hf Hf O O Hf O O O O Hf Hf O O Na O Na Ca Ca Na O O O O Ca Ca Na O", "tags": "10011100110111100111001010010100011010000001010000110001011001111111010121122121211112211111222221211221122211222122111111112222111221221211222211111111111111", "positions_angstrom": [[0.17, 3.61, 11.275], [4.109, 6.675, 7.196], [1.584, 4.051, 7.719], [8.1, 9.691, 14.025], [9.012, 6.7, 11.474], [1.541, 4.348, 10.901], [2.352, 7.379, 5.442], [8.678, 5.124, 7.336], [4.57, 1.79, 12.205], [8.713, 3.481, 9.402], [1.629, 8.667, 6.163], [7.854, 5.796, 12.07], [8.162, 4.17, 11.834], [1.659, 8.916, 9.376], [6.339, 9.429, 15.956], [1.655, 8.47, 7.789], [7.398, 9.168, 8.252], [4.381, 7.668, 14.085], [6.508, 9.806, 14.412], [2.708, 8.043, 10.314], [3.836, 0.393, 6.021], [2.869, 3.189, 7.251], [3.782, 7.109, 12.639], [0.127, 3.354, 7.555], [3.039, 6.778, 11.24], [7.943, 5.652, 5.972], [7.91, 9.407, 5.152], [0.182, 8.826, 9.865], [6.96, 10.434, 7.332], [2.309, 10.393, 9.462], [5.672, 6.67, 7.615], [6.789, 10.482, 5.711], [5.194, 10.15, 5.471], [3.556, 2.088, 9.75], [3.248, 8.589, 14.751], [5.534, 3.272, 6.377], [9.692, 9.058, 14.295], [0.074, 8.82, 5.675], [6.182, 8.06, 8.311], [6.534, 6.389, 6.284], [7.602, 4.289, 5.1], [2.514, 9.981, 5.769], [3.943, 3.288, 6.021], [5.051, 10.459, 9.929], [9.007, 8.393, 5.878], [4.05, 2.807, 11.086], [3.984, 0.674, 7.626], [2.973, 6.073, 6.19], [8.116, 2.613, 7.002], [3.692, 1.853, 5.267], [2.797, 3.646, 11.672], [1.716, 4.364, 9.301], [9.042, 3.619, 7.85], [3.614, 4.779, 5.367], [7.008, 1.477, 5.066], [4.041, 5.888, 10.328], [8.846, 6.849, 5.325], [1.663, 5.897, 11.424], [6.526, 6.096, 11.042], [8.65, 8.45, 7.476], [5.913, 5.393, 8.584], [3.759, 0.554, 9.228], [5.801, 0.75, 14.162], [9.107, 3.186, 11.011], [4.405, 1.56, 13.823], [5.509, 5.244, 10.168], [7.358, 5.965, 13.551], [5.374, 3.67, 10.593], [7.038, 2.917, 5.836], [7.723, 9.673, 9.715], [1.665, 5.462, 6.941], [3.505, 4.446, 16.956], [0.369, 6.054, 22.927], [9.242, 2.552, 19.284], [2.636, 4.317, 18.862], [8.009, 7.795, 20.918], [5.289, 0.8, 21.113], [4.296, 2.993, 14.562], [8.053, 2.543, 22.873], [3.925, 9.613, 19.293], [0.364, 2.554, 22.932], [5.16, 9.296, 17.596], [2.365, 7.853, 18.758], [4.919, 6.019, 17.246], [7.985, 4.212, 18.603], [0.362, 9.556, 22.934], [6.761, 4.294, 22.5], [7.948, 7.913, 18.824], [9.177, 9.586, 19.316], [6.801, 2.468, 18.427], [3.842, 7.78, 17.417], [6.544, 4.9, 17.323], [8.009, 4.292, 20.915], [8.053, 9.54, 22.879], [5.288, 4.3, 21.11], [1.511, 7.805, 22.504], [0.038, 0.802, 21.116], [2.666, 0.804, 18.761], [2.759, 7.811, 20.918], [3.843, 2.503, 19.22], [1.087, 3.017, 15.782], [8.009, 0.791, 20.92], [5.288, 7.803, 21.112], [1.304, 0.698, 17.171], [7.882, 0.933, 18.86], [0.036, 7.804, 21.118], [4.173, 2.55, 21.399], [6.76, 7.795, 22.503], [0.024, 9.177, 12.957], [9.169, 7.999, 17.295], [1.509, 0.804, 22.508], [8.058, 6.039, 22.873], [9.424, 2.549, 21.402], [9.163, 0.85, 17.287], [5.612, 2.548, 22.927], [2.804, 9.556, 22.878], [9.397, 4.18, 17.189], [1.385, 2.724, 18.707], [10.462, 2.47, 17.336], [2.223, 10.061, 15.55], [2.598, 4.031, 15.181], [3.747, 0.205, 16.973], [3.038, 0.78, 14.208], [10.4, 9.625, 17.594], [2.76, 4.302, 20.914], [2.81, 6.055, 22.868], [2.807, 2.558, 22.876], [9.426, 6.048, 21.401], [5.674, 8.631, 13.578], [1.414, 8.378, 16.954], [4.103, 5.854, 19.202], [9.422, 9.551, 21.405], [6.758, 0.795, 22.505], [6.683, 9.793, 18.783], [5.616, 6.048, 22.924], [4.176, 6.051, 21.396], [8.698, 6.059, 19.256], [0.038, 4.299, 21.116], [1.709, 5.626, 14.741], [1.506, 6.007, 18.531], [1.514, 4.302, 22.502], [4.172, 9.552, 21.403], [5.611, 9.548, 22.931], [2.759, 0.809, 20.921], [9.553, 6.997, 9.383], [1.341, 9.605, 19.139], [0.234, 6.796, 12.963], [9.443, 9.904, 11.263], [0.265, 6.377, 16.392], [5.793, 8.53, 10.962], [9.542, 7.529, 14.786], [4.938, 6.589, 15.191], [0.07, 9.929, 15.401], [8.747, 1.641, 11.167], [6.843, 1.289, 9.924], [7.451, 6.939, 15.395], [5.247, 2.699, 16.873], [6.32, 7.455, 17.752]]}, "structure_after_r2SCAN": {"cell_angstrom": [10.5, 10.5, 28.0], "elements": "O O Si O O Si O O O O Si Si O Si O O Si Si Si O Si O O O Si Si O O O O Si Si O O O O Si O O O O O Si O Si Si O Si O O O O Si O O O O O O O O Si O Si Si Si O O Si O O O O O Hf O O O O O O Hf Hf Hf Hf O Hf Hf O O O O O O O Hf O Hf O O O O O O Hf O Hf Hf O O Hf O Hf O O O O O Hf Hf Hf O O Hf O O O Hf O O O Hf Hf O O Hf O O O O Hf Hf O O Na O Na Ca Ca Na O O O O Ca Ca Na O", "tags": "10011100110111100111001010010100011010000001010000110001011001111111010121122121211112211111222221211221122211222122111111112222111221221211222211111111111111", "positions_angstrom": [[0.114, 3.667, 11.283], [4.109, 6.675, 7.196], [1.584, 4.051, 7.719], [7.968, 9.866, 13.973], [9.059, 6.511, 11.493], [1.486, 4.4, 10.893], [2.352, 7.379, 5.442], [8.678, 5.124, 7.336], [4.514, 1.854, 12.194], [8.704, 3.54, 9.401], [1.629, 8.667, 6.163], [7.828, 5.724, 12.097], [8.044, 4.08, 11.863], [1.63, 8.926, 9.36], [6.207, 9.534, 15.921], [1.655, 8.47, 7.789], [7.398, 9.168, 8.252], [4.262, 7.834, 14.058], [6.384, 9.943, 14.391], [2.694, 8.082, 10.284], [3.836, 0.393, 6.021], [2.869, 3.189, 7.251], [3.726, 7.2, 12.62], [0.127, 3.354, 7.555], [3.013, 6.826, 11.222], [7.943, 5.652, 5.972], [7.91, 9.407, 5.152], [0.154, 8.793, 9.845], [6.96, 10.434, 7.332], [2.242, 10.424, 9.432], [5.672, 6.67, 7.615], [6.789, 10.482, 5.711], [5.194, 10.15, 5.471], [3.51, 2.101, 9.732], [3.119, 8.772, 14.672], [5.534, 3.272, 6.377], [9.537, 9.208, 14.258], [0.074, 8.82, 5.675], [6.182, 8.06, 8.311], [6.534, 6.389, 6.284], [7.602, 4.289, 5.1], [2.514, 9.981, 5.769], [3.943, 3.288, 6.021], [4.983, 10.455, 9.952], [9.007, 8.393, 5.878], [3.988, 2.844, 11.06], [3.984, 0.674, 7.626], [2.973, 6.073, 6.19], [8.116, 2.613, 7.002], [3.692, 1.853, 5.267], [2.736, 3.68, 11.65], [1.686, 4.388, 9.296], [9.042, 3.619, 7.85], [3.614, 4.779, 5.367], [7.008, 1.477, 5.066], [4.041, 5.947, 10.33], [8.846, 6.849, 5.325], [1.635, 5.947, 11.403], [6.526, 6.084, 11.053], [8.65, 8.45, 7.476], [5.913, 5.393, 8.584], [3.71, 0.562, 9.225], [5.664, 0.893, 14.2], [9.064, 3.212, 11.003], [4.282, 1.703, 13.817], [5.494, 5.269, 10.166], [7.318, 5.945, 13.565], [5.315, 3.692, 10.558], [7.038, 2.917, 5.836], [7.704, 9.686, 9.717], [1.665, 5.462, 6.941], [3.371, 4.669, 16.916], [0.187, 6.308, 22.88], [9.093, 2.808, 19.224], [2.474, 4.548, 18.816], [7.827, 8.049, 20.871], [5.107, 1.053, 21.066], [4.174, 3.158, 14.515], [7.871, 2.797, 22.825], [3.759, 9.844, 19.243], [0.182, 2.808, 22.885], [5.013, 9.512, 17.564], [2.217, 8.107, 18.712], [4.767, 6.25, 17.242], [7.858, 4.472, 18.551], [0.18, 9.81, 22.886], [6.579, 4.548, 22.452], [7.805, 8.168, 18.784], [9.021, 9.849, 19.263], [6.656, 2.741, 18.38], [3.687, 8.001, 17.364], [6.434, 5.175, 17.245], [7.827, 4.546, 20.867], [7.871, 9.794, 22.831], [5.106, 4.553, 21.062], [1.329, 8.059, 22.457], [-0.144, 1.056, 21.069], [2.504, 1.048, 18.696], [2.577, 8.065, 20.87], [3.674, 2.743, 19.165], [0.954, 3.287, 15.733], [7.827, 1.045, 20.873], [5.106, 8.056, 21.064], [1.145, 0.941, 17.096], [7.726, 1.2, 18.811], [-0.146, 8.058, 21.07], [3.991, 2.804, 21.352], [6.578, 8.049, 22.456], [-0.102, 9.27, 12.929], [9.034, 8.226, 17.262], [1.327, 1.058, 22.46], [7.876, 6.293, 22.826], [9.242, 2.803, 21.354], [9.006, 1.096, 17.227], [5.43, 2.802, 22.88], [2.622, 9.81, 22.83], [9.258, 4.438, 17.13], [1.222, 2.97, 18.641], [10.309, 2.711, 17.266], [2.076, 10.231, 15.514], [2.492, 4.25, 15.139], [3.582, 0.39, 16.91], [2.892, 0.951, 14.159], [10.23, 9.873, 17.538], [2.578, 4.556, 20.866], [2.628, 6.308, 22.821], [2.625, 2.811, 22.828], [9.244, 6.302, 21.354], [5.554, 8.785, 13.524], [1.278, 8.622, 16.904], [3.941, 6.088, 19.166], [9.24, 9.805, 21.357], [6.576, 1.048, 22.457], [6.535, 10.064, 18.715], [5.434, 6.302, 22.876], [3.994, 6.305, 21.348], [8.552, 6.312, 19.213], [-0.144, 4.553, 21.068], [1.644, 5.858, 14.681], [1.362, 6.253, 18.473], [1.332, 4.556, 22.455], [3.99, 9.806, 21.355], [5.429, 9.801, 22.883], [2.577, 1.062, 20.873], [9.517, 6.962, 9.427], [1.176, 9.857, 19.078], [0.197, 6.912, 12.992], [9.485, 10.012, 11.175], [0.157, 6.597, 16.362], [5.754, 8.552, 11.028], [9.379, 7.686, 14.76], [4.826, 6.776, 15.171], [-0.093, 10.111, 15.342], [8.739, 1.655, 11.102], [6.763, 1.29, 9.997], [7.328, 6.947, 15.399], [5.154, 2.986, 16.801], [6.142, 7.684, 17.8]]}, "run_times": ["melt and quench of 2 cells with the learned potential PET-MAD, 64 runs (158 atoms): 2,185 to 5,118 s each on 4 vCPUs (AMD EPYC, Intel Xeon).", "r²SCAN relaxation, 128 runs (158 atoms): 114 to 1,376 s each on 16 vCPUs (AMD EPYC, Intel Xeon).", "HSE06 single point, 4 runs (158 atoms): 381 to 628 s each on 16 vCPUs (AMD EPYC)."]}